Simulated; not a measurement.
{"formula": "Cu3TaTeS3", "space_group": "R3m", "property": "effective masses", "method": {"name": "r²SCAN without spin–orbit coupling or phonons, as the bare bands' conductivity masses, averaged over each edge's carriers at 300 K", "program": "The DFT code and BoltzTraP2 26.3.1", "known_error": "In our tests against HSE06 with spin–orbit coupling, r²SCAN's mean masses were 8% off for the electrons of 12 semiconductors and 13% off for the holes of nine, which were mostly too light."}, "notes": ["A carrier's mass is the harmonic mean over directions.", "The distance to the next band is the least at one k-point, among the states within 0.1 eV of the edge.", "Spin–orbit coupling on its heavy atoms can change the masses markedly.", "Spin–orbit coupling splits a degenerate valence top, and can make the holes' density-of-states mass lighter.", "Coordinates of k are in the reciprocal axes of the conventional cell.", "The remaining notes are on the crystal's structure and ground state.", "r²SCAN puts Cu's and Ag's filled d levels too high, so such a compound's gap is typically 0.6 to 1.1 eV too narrow, and can close."], "structure": {"cell": {"a": 8.073, "c": 9.37}, "sites": [["Cu", "9b", 0.1631, 0.8369, 0], ["Ta", "3a", 0, 0, 0.1708], ["Te", "3a", 0, 0, 0.4526], ["S", "9b", 0.1788, 0.8212, 0.7524]], "relaxed_in": "r²SCAN", "starting_structure": "a calculated one, made by putting other elements into a structure from the Materials Project or the Crystallography Open Database and relaxing it with the learned potential PET-OMat"}, "values": {"electron_mass_mₑ": 1.2, "electron_masses_by_direction_mₑ": {"in the ab plane": 1.2, "along c": 1.1}, "electron_density_of_states_mass_mₑ": 2.9, "effective_density_of_conduction_states_at_300_K_per_cm3": 1.3e+20, "conduction_bottom_at": "zone-boundary point k = (0.5, 0, 0.5)", "distance_to_the_next_conduction_band_eV": 0.4, "hole_mass_mₑ": 0.8, "hole_masses_by_direction_mₑ": {"in the ab plane": 0.84, "along c": 0.72}, "hole_density_of_states_mass_mₑ": 1.2, "effective_density_of_valence_states_at_300_K_per_cm3": 3.2e+19, "valence_top_at": "zone-boundary point k = (0, 1, 0.5)", "distance_to_the_next_valence_band_eV": 0.0}, "ground_state": {"method": "r²SCAN", "program": "dft", "energy_above_hull_meV_per_atom": 0, "magnetic_order": "none"}, "notes_on_the_results": {"notes": ["Two bands meet at the valence top."]}, "run_times": {"this_property": ["r²SCAN single point with band energies (8 atoms, 54 k-points, bands at 40 k-points): 14 s on 4 vCPUs (AMD EPYC).", "r²SCAN single point with band energies, 4 runs (8 atoms, 54 k-points): from 12 s to 17 s (both of those: bands at 320 k-points) on 16 vCPUs (AMD EPYC), summing to 61 s.", "BoltzTraP2, band interpolation and Boltzmann transport (8 atoms, 6 bands, 498 irreducible k-points): 8 s on 4 vCPUs (Intel Xeon).", "Together these used 18 vCPU-minutes."]}}